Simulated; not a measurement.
{"formula": "Mg8Pt2Au", "space_group": "Immm", "property": "electric field gradients and quadrupole couplings", "method": {"name": "r²SCAN", "program": "dft", "known_error": "These runs use's own PAW data, which differ from the ground state's."}, "notes": ["The gradients are for atoms at rest. Vzz is the tensor's principal value of largest size. A coupling is the size of eQVzz/h, for the isotope's tabulated quadrupole moment Q (Stone, IAEA, INDC(NDS)-0833, 2021). A site's number counts its element's sites in the structure's order.", "Spin–orbit coupling is left out, which can move the gradients at and beside Pt and Au. In our tests it moved some heavy elements' by next to nothing, and Bi's in Bi₂Se₃ by over half."], "caution": "Some of these results are doubtful; see the notes after them.", "values": {"sites": {"Mg1": {"Vzz_1e21_V_per_m2": -1.57, "asymmetry": 0.83, "isotope": "25Mg", "quadrupole_coupling_size_MHz": 7.54, "highest_NQR_line_MHz": 2.05}, "Mg2": {"Vzz_1e21_V_per_m2": 1.26, "asymmetry": 0.25, "isotope": "25Mg", "quadrupole_coupling_size_MHz": 6.08, "highest_NQR_line_MHz": 1.8}, "Mg3": {"Vzz_1e21_V_per_m2": 0.95, "asymmetry": 0.16, "isotope": "25Mg", "quadrupole_coupling_size_MHz": 4.59, "highest_NQR_line_MHz": 1.37}, "Pt": {"Vzz_1e21_V_per_m2": null}, "Au": {"Vzz_1e21_V_per_m2": 13.8, "asymmetry": 0.99, "isotope": "197Au", "quadrupole_coupling_size_MHz": 182, "highest_NQR_line_MHz": 105}}}, "structure": {"cell": {"a": 4.404, "b": 7.261, "c": 12.701}, "sites": [["Mg", "4g", 0, 0.3087, 0], ["Mg", "4i", 0, 0, 0.1489], ["Mg", "8l", 0, 0.2186, 0.3398], ["Pt", "4j", 0.5, 0, 0.3117], ["Au", "2b", 0, 0.5, 0.5]], "relaxed_in": "r²SCAN", "starting_structure": "a calculated one from the Alexandria database"}, "ground_state": {"method": "r²SCAN", "program": "dft", "energy_above_hull_meV_per_atom": 29, "magnetic_order": "none"}, "notes_on_the_results": {"notes": ["In 10²¹ V/m², Vzz comes out as −0.78 (asymmetry 0.07) at Pt. That isn't given as a value, since it changes much with the k-points.", "By Löwdin's projections in the DFT code, Au's d orbitals hold 9.81 electrons, and dxy + dx²−y² − (dxz + dyz)/2 − dz² is 0.00, with z along the axis of Vzz. These counts move charge from anions to cations, so they compare only between sites with like neighbours, and to about 0.03 electron. A positive imbalance makes Vzz more positive, but uneven p orbitals, which aren't counted, often outweigh it.", "The gradient at Au is less sure than the known error says. Those of linear gold(I) were 11 to 38% too small, and those of square-planar gold(III) up to 1.9 mm/s off, most of all where the measured one is near zero.", "At Mg1, Mg2 and Mg3, a coarser mesh of k-points may change the gradient by up to a quarter, or by 0.04 × 10²¹ V/m² where it is small.", "Where the asymmetry is near 1, Vzz's sign and axis say little."]}, "run_times": {"this_property": ["r²SCAN single point with electric field gradients (11 atoms, 960 k-points): 77 s on 4 vCPUs (Intel Xeon).", "r²SCAN single point with electric field gradients on a coarser k-mesh as a check (11 atoms, 480 k-points): 62 s on 4 vCPUs (Intel Xeon).", "r²SCAN single point (11 atoms, 480 k-points): 60 s on 4 vCPUs (Intel Xeon).", "Together these used 13 vCPU-minutes."]}}